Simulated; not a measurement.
{"formula": "TiTa3(PO4)6", "space_group": "P1", "property": "refractive index and optical absorption", "method": {"name": "r²SCAN+U by independent particles, moved to HSE06's gap, without excitons, local fields, phonons or spin–orbit coupling", "program": "dft", "known_error": "We have no test on magnets, and in our tests on 54 other crystals with direct gaps over 1.2 eV, it missed the refractive index measured below the gap by 3% on average."}, "notes": ["In a magnet one shift for all transitions is crude, and those within an ion's own shell, which colour many such crystals, are missing.", "Spin–orbit coupling, which is left out, narrows the band gap by an estimated 0.08 eV, and may move the onsets by as much.", "HSE06 can hold up moments and open a false gap in a compound that is really a metal, as many with one d electron or a mixed valence are.", "The onsets share the error of HSE06's gap. In our tests on seven magnetic oxides of Ti or V, HSE06's gap was 0.9 to 2.2 eV wider than the measured one.", "Coordinates of k are in the reciprocal axes of the conventional cell.", "The remaining notes are on the crystal's structure and ground state.", "r²SCAN+U can choose the wrong magnetic order, or give one to a crystal that really has none.", "A U can give moments to a compound with one d electron that really has none, as it does the metal SrVO₃, and VO₂, whose ions really pair.", "With a U, an order of the d orbitals can distort a crystal far more than it really does."], "caution": "The crystal's structure or ground state is in some doubt; see the notes after the results.", "values": {"refractive_index_at_long_wavelengths": 1.74, "electronic_permittivity": 3.04, "refractive_index_at_589_nm": 1.86, "refractive_index_at_589_nm_by_polarisation": {"at 18° from b": 1.81, "at 37° from c": 1.86, "at 29° from a": 1.92}, "birefringence_at_long_wavelengths": 0.011, "birefringence_at_589_nm": 0.102, "abbe_number": null, "onset_of_direct_absorption_at_1_per_μm_eV": 2.11, "onset_above_band_gap_eV": 0.04, "onset_of_direct_absorption_at_10_per_μm_eV": 5.32, "direct_absorption_at_589_nm_per_μm": 0.93, "efficiency_of_an_ideal_solar_cell_0.5_μm_thick_by_direct_absorption_percent": 13.0}, "structure": {"cell": {"a": 8.674, "b": 8.681, "c": 8.935, "alpha": 90.17, "beta": 118.78, "gamma": 119.96}, "sites": [["Ti", "1a", 0, 0, 0], ["Ta", "1a", 0.0007, 0.4995, 0.4998], ["Ta", "1a", 0.5689, 0.2837, 0.852], ["Ta", "1a", 0.5692, 0.7844, 0.3498], ["P", "1a", 0.0673, 0.3935, 0.1716], ["P", "1a", 0.0683, 0.1753, 0.6795], ["P", "1a", 0.5015, 0.1079, 0.1752], ["P", "1a", 0.5064, 0.8913, 0.6811], ["P", "1a", 0.7836, 0.6737, 0.1735], ["P", "1a", 0.7883, 0.6131, 0.6794], ["O", "1a", 0.0561, 0.1583, 0.8396], ["O", "1a", 0.0558, 0.217, 0.1468], ["O", "1a", 0.0721, 0.4373, 0.341], ["O", "1a", 0.0899, 0.3568, 0.6435], ["O", "1a", 0.2667, 0.1903, 0.7069], ["O", "1a", 0.2746, 0.5639, 0.2001], ["O", "1a", 0.287, 0.7307, 0.6411], ["O", "1a", 0.3152, 0.0958, 0.1545], ["O", "1a", 0.4932, 0.928, 0.2], ["O", "1a", 0.5054, 0.8605, 0.5104], ["O", "1a", 0.5178, 0.0742, 0.7072], ["O", "1a", 0.5211, 0.1376, 0.0129], ["O", "1a", 0.6301, 0.4939, 0.01], ["O", "1a", 0.633, 0.4415, 0.706], ["O", "1a", 0.6399, 0.7109, 0.1994], ["O", "1a", 0.6502, 0.6402, 0.5069], ["O", "1a", 0.6803, 0.8964, 0.844], ["O", "1a", 0.7116, 0.2695, 0.3456], ["O", "1a", 0.8701, 0.0081, 0.5071], ["O", "1a", 0.8778, 0.3835, 0.0092], ["O", "1a", 0.9014, 0.6303, 0.3424], ["O", "1a", 0.917, 0.5592, 0.6466], ["O", "1a", 0.9397, 0.7852, 0.8403], ["O", "1a", 0.9412, 0.837, 0.1536]], "relaxed_in": "r²SCAN+U (U = 1.4 eV on Ti)", "starting_structure": "a guess, made by putting other elements into another crystal's structure, and relaxing or resizing it with learned potentials"}, "ground_state": {"method": "r²SCAN+U", "program": "dft", "energy_above_hull_meV_per_atom": 0, "magnetic_order": "ferromagnetic", "kind_of_order_is_decided_in_this_method": false}, "notes_on_the_results": {"notes": ["Every transition is moved up by 0.88 eV, which makes the least direct gap 2.08 eV, as in HSE06. That is also its band gap, to within 0.02 eV.", "The transition across r²SCAN+U's least direct gap, at the zone-boundary point k = (0, 0, 0.5), is forbidden or nearly so: its Kane energy 2|p|²/m is under 0.01 eV. No transition at that point up to 3.0 eV higher has a mean Kane energy of 1 eV.", "Some polarisation reaches 1 per μm at 2.10 eV, and at 2.24 eV all of them do, a spread of 0.15 eV. The first polarisation lies at 24° from a and the last at 17° from b, 87° apart.", "Up to 9 eV, the mean ε₂, smoothed, has peaks of 0.31 at 2.3 eV and 3.7 at 6.3 eV.", "Light of 589 nm lies above the direct gap, so the index there is the real part of a complex one, which we haven't tested and which can change fast with the wavelength. The mean index doesn't rise from 656 nm to 486, where it is 1.79 and 1.72, so it has no Abbe number.", "Sunlight (AM1.5G) offers 13.1 mA/cm² above the band gap of 2.07 eV, of which a film 500 nm thick on a mirror, with no reflection at its front, absorbs 8.0. With only the radiative loss of a perfect absorber with that gap, a film's efficiency would be 13.0%.", "The remaining notes are on the crystal's structure and ground state.", "The crystal's structure is within 0.1 Å of space group R3.", "The crystal's relaxation began in space group R3 with 34 atoms in the primitive cell, and didn't keep that symmetry.", "The magnetic order is undecided, since the lowest states are too close to rank with confidence. The spins lie 8.7 Å or more apart and hardly couple, so they would be paramagnetic at all but the lowest temperatures."]}, "run_times": {"this_property": ["HSE06 single point with band energies (34 atoms, 3×3×3 k-mesh, bands at 9 k-points, spin-polarised): 3.1 min on 32 vCPUs (AMD EPYC).", "r²SCAN+U single point with independent-particle optics, 2 runs (34 atoms, 120 k-points, spin-polarised): 5.6 min (1 k-point for the optics, 64 empty bands) and 90 min (123 empty bands) on 16 vCPUs (AMD EPYC).", "Together these used 27 vCPU-hours."]}}